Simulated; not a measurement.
{"formula": "CaLaIrO6", "space_group": "P-31c", "property": "relaxed structure and formation energy", "method": {"name": "r²SCAN", "program": "Our DFT code, and our DFT code for spin–orbit coupling, in r²SCAN's locally collinear form", "known_error": "On oxides and halides in our tests, it missed measured formation enthalpies by 0.07 eV per atom and volumes by 1% on average. Its competing phases and elements may have used one too. Put on one zero, their energies agreed within 0.13 meV per atom in nine of ten, but about one magnetic run in fifty ended in another state."}, "notes": ["A learned potential took the relaxation's first steps, and DFT finished it. No distortion of lower symmetry was looked for, except any that an order of spins or orbitals brings, so the crystal may be unstable against one.", "The values with spin–orbit coupling rest on a further run, with no atom moved and the spins started along c. All the others leave it out. In our tests on six compounds, our DFT code and VASP differed by 0.01 eV per atom on average in the coupling's effect on the formation energy.", "The hull is built from a list of measured and predicted phases of these elements, in the same method. Most of those were relaxed by a learned potential and then loosely by DFT, which in a few left the potential's cell as it was.", "In our tests the cohesive energies of 22 transition metals missed by 0.4 eV per atom on average, and a compound carries its elements' errors in proportion.", "The states at the Fermi level are averaged over about 0.1 eV.", "The formation energy is relative to fcc Ca, double hcp La, fcc Ir and O₂ molecules.", "Our list of phases has no other structure of this formula, so none was compared.", "Without a U, r²SCAN can turn an insulating oxide or halide with moments into a metal.", "The magnetic orders were compared without spin–orbit coupling, which is strong on Ir, and can change which is lowest.", "r²SCAN can give a metal moments that are too large, or that the real one lacks, and can choose the wrong order."], "caution": "Some of these results are doubtful; see the notes after them.", "structure": {"cell": {"a": 5.559, "c": 9.825}, "sites": [["Ca", "2c", "1/3", "2/3", 0.25], ["La", "2b", 0, 0, 0], ["Ir", "2d", "2/3", "1/3", 0.25], ["O", "12i", 0.0548, 0.3855, 0.6396]], "relaxed_in": "r²SCAN", "before_relaxation": {"source": "a calculated one from the Alexandria database", "space_group": "P-31c", "cell": {"a": 5.601, "c": 9.908}, "sites": [["Ca", "2c", "1/3", "2/3", 0.25], ["La", "2b", 0, 0, 0], ["Ir", "2d", "2/3", "1/3", 0.25], ["O", "12i", 0.0537, 0.3824, 0.639]]}}, "values": {"formation_energy_eV_per_atom": -2.061, "energy_above_hull_meV_per_atom": 109, "cohesive_energy_eV_per_atom": 5.41, "band_gap_eV": 0.0, "states_at_fermi_level_per_eV_per_atom": 0.49, "unenhanced_sommerfeld_coefficient_mJ_per_K2_per_mol_of_atoms": 1.17, "density_g_per_cm3": 5.9, "volume_Å3_per_atom": 14.61, "magnetic_order": "ferromagnetic", "kind_of_order_is_decided_in_this_method": true, "net_moment_μB_per_formula_unit": 2.0, "formation_energy_with_spin_orbit_eV_per_atom": -2.072, "band_gap_with_spin_orbit_eV": 0.0, "states_at_fermi_level_with_spin_orbit_per_eV_per_atom": 0.5, "dimensions_of_bonding": 3, "is_polar": false, "nearest_neighbours_Å": {"Ir–O": 1.9, "Ca–O": 2.3, "La–O": 2.43}, "neighbours": {"Ca": "6 O at 2.30 Å [CaO₆ octahedron, angles 71 to 100°]", "La": "6 O at 2.43 Å [LaO₆ octahedron]", "Ir": "6 O at 1.90 Å [IrO₆ octahedron]", "O": "1 Ir at 1.90 Å, 1 Ca at 2.30 Å and 1 La at 2.43 Å"}, "shortest_distances_of_other_pairs_Å": {"Ca–Ir": 3.21}, "lowest_mixture_of_other_formulas": [{"formula": "Ca3La2Ir3O14", "space_group": "C2/m", "share_of_atoms": 0.407, "formation_energy_eV_per_atom": -2.221, "structure_is_by_analogy": true}, {"formula": "La2IrO6", "space_group": "P2_1/c", "share_of_atoms": 0.333, "formation_energy_eV_per_atom": -2.475, "structure_is_from": "Alexandria"}, {"formula": "Ca3IrO6", "space_group": "R-3", "share_of_atoms": 0.185, "formation_energy_eV_per_atom": -2.364, "structure_is_from": "OQMD"}, {"formula": "O2", "space_group": "C2/m", "share_of_atoms": 0.074, "formation_energy_eV_per_atom": -0.028, "structure_is_from": "the Materials Project"}], "energy_above_that_mixture_meV_per_atom": 109}, "notes_on_the_results": {"notes": ["Through its 6 O, Ca shares edges with 3 Ir, and corners with 6 La. Through its 6 O, La shares corners with 6 Ca and 6 Ir. Through its 6 O, Ir shares edges with 3 Ca, and corners with 6 La.", "The Ir ions lie on a symmetry axis and, by a rough count from the net moment, may have their d level partly filled. Uniform strains that split it led to no clearly lower state, but no run started from a Jahn–Teller distortion that alternates from ion to ion. So r²SCAN could have missed a gap that needs such a distortion, or an order of the orbitals or charges.", "With spin–orbit coupling, Ir's spin density can point many ways within each atom, and r²SCAN has no unique form for that. The run with it takes the locally collinear form, which follows the spin's direction at each point. The gap and Ir's spin can depend strongly on that choice, and on the code. The projected form, which is our DFT code's default and takes only the spin along one axis, tends to give narrower gaps, and the multicollinear form wider ones. None is known to be the most accurate. We haven't tested this form's energies or densities of states against another code."]}, "run_times": {"relaxation_and_ground_state": ["The learned potential PET-MAD, first guess at the structure, which DFT may not use (18 atoms): 14 s on 4 vCPUs (AMD EPYC).", "Our DFT code, r²SCAN single point, 3 runs (18 atoms): from 14 s (75 k-points, spin-polarised, light settings) to 16 s (48 k-points, spin-polarised) on 4 vCPUs (AMD EPYC), summing to 45 s.", "Our DFT code, r²SCAN single point, 11 runs (spin-polarised): from 9 s (18 atoms, 144 k-points, light settings) to 55 s (36 atoms, 192 k-points) on 16 vCPUs (AMD EPYC), summing to 4.0 min.", "Our DFT code, r²SCAN relaxation (18 atoms, 196 k-points, spin-polarised, 6 steps): 21 s on 16 vCPUs (AMD EPYC).", "Our DFT code, r²SCAN single point with band energies, 2 runs (18 atoms, 384 k-points, spin-polarised): 19 s (bands at 3 k-points) and 32 s (bands at 123 k-points) on 16 vCPUs.", "Our DFT code, r²SCAN single point (18 atoms, 75 k-points, with the density of states on a finer mesh, spin-polarised): 20 s on 16 vCPUs (Intel Xeon).", "Our DFT code, r²SCAN+SOC single point (18 atoms, 75 k-points, with the density of states on a finer mesh): 1.7 min on 16 vCPUs (Intel Xeon).", "Together these used 2.0 vCPU-hours."]}}